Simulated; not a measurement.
{"formula": "BaHfGeO5", "space_group": "C2/c", "property": "dielectric response", "method": {"name": "r²SCAN perturbation theory, at 0 K", "program": "dft", "known_error": "In our tests against measurements, in r²SCAN, electronic permittivities under 5, in transition metals' compounds, were typically 10% off (4 crystals), and static ones under 20 were 4% off (85, mostly measured at room temperature)."}, "notes": ["The indices and the reflectance, at normal incidence, hold well below the gap and above the vibrations, and the polarisability is by Clausius and Mossotti's relation. A single permittivity is a mean over directions, and the single index and the reflectance follow from the mean electronic permittivity. The principal indices are listed lowest first, and the birefringence is their spread.", "Tensors have x along a and y in the plane of a and b, and a Born tensor is that of the atom at its site's listed position, with a row for each direction of the field. An element's sites are numbered in the structure's order.", "The listed frequencies are harmonic, at Γ and transverse, with each degenerate set given once. Stability away from Γ wasn't calculated.", "The values leave out spin–orbit coupling.", "The remaining notes are on the crystal's structure and ground state.", "The gap in r²SCAN is typically 20 to 30% too narrow, by our tests."], "structure": {"cell": {"a": 7.142, "b": 9.547, "c": 7.619, "beta": 113.71}, "sites": [["Ba", "4e", 0, 0.3315, 0.25], ["Hf", "4a", 0, 0, 0], ["Ge", "4e", 0, 0.6875, 0.25], ["O", "4e", 0, 0.0649, 0.25], ["O", "8f", 0.0906, 0.206, 0.6108], ["O", "8f", 0.192, 0.425, 0.9054]], "relaxed_in": "r²SCAN", "starting_structure": "a calculated one from the Alexandria database"}, "values": {"static_permittivity": 16.7, "electronic_permittivity": 3.61, "ionic_permittivity": 13.1, "refractive_index": 1.9, "principal_refractive_indices": [1.862, 1.915, 1.925], "birefringence": 0.063, "reflectance_below_the_gap": 0.096, "electronic_polarisability_Å3_per_formula_unit": 13.2, "static_permittivity_tensor": [[21.8, 0, -2.1], [0, 12.5, 0], [-2.1, 0, 15.9]], "electronic_permittivity_tensor": [[3.47, 0, -0.03], [0, 3.67, 0], [-0.03, 0, 3.7]], "born_charges_e": [{"site": "Ba", "mean": 2.68, "tensor": [[2.63, 0, 0.17], [0, 3.04, 0], [0.15, 0, 2.38]]}, {"site": "Hf", "mean": 5.53, "tensor": [[5.08, 0.4, -0.62], [0.43, 5.16, 0.27], [-0.06, 0.53, 6.36]]}, {"site": "Ge", "mean": 3.51, "tensor": [[3.34, 0, 0.35], [0, 3.84, 0], [-0.12, 0, 3.35]]}, {"site": "O1", "mean": -2.81, "tensor": [[-1.82, 0, 1.36], [0, -2.2, 0], [1.24, 0, -4.41]]}, {"site": "O2", "mean": -2.22, "tensor": [[-1.93, 0.32, 0.17], [0.23, -2.72, -0.67], [0.18, -0.69, -2.02]]}, {"site": "O3", "mean": -2.23, "tensor": [[-2.68, -0.67, -0.81], [-0.69, -2.19, -0.33], [-0.79, -0.38, -1.82]]}], "infrared_active_frequencies_cm-1": [47, 104, 112, 129, 154, 162, 189, 196, 206, 232, 238, 240, 295, 336, 352, 379, 388, 407, 433, 542, 657, 674, 684, 771], "permittivity_that_each_adds": [2.83, 0.17, 0.08, 1.23, 1.23, 0.03, 1.6, 0.81, 0.05, 0.85, 0.14, 0.63, 0.21, 0.74, 0.56, 0.15, 0.0, 0.33, 0.02, 0.72, 0.28, 0.29, 0.14, 0.0], "other_optical_frequencies_cm-1": [46, 81, 124, 130, 201, 201, 226, 254, 255, 310, 325, 374, 401, 412, 446, 477, 685, 688, 702, 800, 858], "highest_polar_longitudinal_frequency_cm-1": 790}, "ground_state": {"method": "r²SCAN", "program": "dft", "energy_above_hull_meV_per_atom": 9, "magnetic_order": "none"}, "notes_on_the_results": {"notes": ["Of the 13.1 that the ions add to the mean permittivity, 2.83 comes from the vibration at 47 cm⁻¹ (kinetic energy 59% Ba, 28% Hf and 12% O), 1.60 from that at 189 cm⁻¹ (41% Hf, 39% O and 14% Ge) and 1.23 from that at 129 cm⁻¹ (42% O, 38% Hf and 16% Ba). The polar vibrations' mean frequency, weighted by what each adds and taken over inverse squares, is 93 cm⁻¹.", "The lowest optical vibration's kinetic energy is 78% Ba and 12% O, and the highest one's 96% O.", "The structure's symmetry forbids piezoelectricity."]}, "run_times": {"this_property": ["r²SCAN DFPT Γ-point phonons, permittivity and Born charges with their ground state (16 atoms, 45 k-points, further k-points of its own for the field's response): 41 s on 16 vCPUs (AMD EPYC)."]}}